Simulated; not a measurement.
{"formula": "Ti5B2P", "space_group": "I4/mcm", "property": "electric field gradients and quadrupole couplings", "method": {"name": "r²SCAN", "program": "dft", "known_error": "In our tests on 74 crystals, none a known magnet or with a U, 83 quadrupole couplings lay typically 10% from the measured ones, but small ones can be far off, and in four salts with nearly degenerate d orbitals Fe's Mössbauer splittings were mostly 1.6 to 3 times too large."}, "notes": ["The gradients are for atoms at rest. Vzz is the tensor's principal value of largest size. A coupling is the size of eQVzz/h, for the isotope's tabulated quadrupole moment Q (Stone, IAEA, INDC(NDS)-0833, 2021). A site's number counts its element's sites in the structure's order.", "The gradients are those of the magnetic state, whose order, uneven filling of the orbitals or slight distortion can give a site a gradient or an asymmetry that the structure's symmetry forbids. Where it makes a site's atoms differ, the largest is given. An NQR line leaves out the hyperfine field of that order, which would split it.", "The remaining notes are on the crystal's structure and ground state.", "r²SCAN can give a metal moments that are too large, or that the real one lacks, and can choose the wrong order."], "caution": "Some of these results are doubtful; see the notes after them.", "values": {"sites": {"Ti1": {"Vzz_1e21_V_per_m2": 6.22, "asymmetry": 0.0, "isotope": "49Ti", "quadrupole_coupling_size_MHz": 37.2, "highest_NQR_line_MHz": 7.97}, "Ti2": {"Vzz_1e21_V_per_m2": -2.81, "asymmetry": 0.16, "isotope": "49Ti", "quadrupole_coupling_size_MHz": 16.8, "highest_NQR_line_MHz": 3.59}, "B": {"Vzz_1e21_V_per_m2": 0.32, "asymmetry": 0.68, "Vzz_axis": "at right angles to c (towards a neighbouring B)", "isotope": "11B", "quadrupole_coupling_size_MHz": 0.312, "highest_NQR_line_MHz": 0.167}, "P": {"Vzz_1e21_V_per_m2": 2.63, "asymmetry": 0.0}}}, "structure": {"cell": {"a": 6.027, "c": 11.399}, "sites": [["Ti", "4c", 0, 0, 0], ["Ti", "16l", 0.1728, 0.6728, 0.1375], ["B", "8h", 0.3911, 0.8911, 0], ["P", "4a", 0, 0, 0.25]], "relaxed_in": "r²SCAN", "starting_structure": "a calculated one from the Alexandria database"}, "ground_state": {"method": "r²SCAN", "program": "dft", "energy_above_hull_meV_per_atom": 54, "magnetic_order": "antiferromagnetic"}, "notes_on_the_results": {"notes": ["By Löwdin's projections, B's p orbital along the axis of Vzz holds 0.88 electrons, and the two across it 1.01 each on average. These counts move charge from anions to cations, so they compare only between sites with like neighbours, and to about 0.03 electron. In our tests an imbalance of under 0.2 electron followed the gradient poorly.", "At Ti1, Ti2 and P, a coarser mesh of k-points may change the gradient by up to a quarter, or by 0.04 × 10²¹ V/m² where it is small."]}, "run_times": {"this_property": ["r²SCAN single point with electric field gradients, 2 runs (32 atoms, spin-polarised): 38 s (128 k-points) and 76 s (294 k-points) on 16 vCPUs (AMD EPYC).", "r²SCAN single point (32 atoms, 216 k-points, spin-polarised): 72 s on 16 vCPUs (AMD EPYC).", "Together these used 50 vCPU-minutes."]}}